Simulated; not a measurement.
{"formula": "EuNi12B6", "space_group": "R-3m", "property": "Bader charges", "method": {"name": "r²SCAN, with Bader's analysis of the density", "program": "our DFT code", "known_error": "In our tests on over 100 crystals, our DFT code's and VASP's mean charges of an element differed by 0.01 e in the median, and by about 0.3 e at most, in perchlorates, where our DFT code's match a calculation with all the electrons."}, "notes": ["A Bader charge is not an oxidation state: in a salt it's usually smaller, and in an alloy it also counts how the atoms share the space.", "Our own script averages the atoms' charges, and gives any maximum of the density on a bond between two like atoms of a non-metal or metalloid to those atoms.", "Electrons between the atoms, as in an electride, count as an atom's unless the density has a maximum there.", "The remaining notes are on the crystal's structure and ground state.", "r²SCAN puts Eu's filled 4f levels too high, which narrows the gap of a compound of divalent Eu or closes it, and its volume can be 5% too small. It also binds trivalent Eu too weakly, by about 0.6 eV for each Eu atom beyond its usual error, in our test against measurement.", "r²SCAN can choose the wrong magnetic order in a metal."], "caution": "The crystal's structure or ground state is in some doubt; see the notes after the results.", "structure": {"cell": {"a": 9.476, "c": 7.351}, "sites": [["Eu", "3a", 0, 0, 0], ["Ni", "18g", 0.3684, 0, 0.5], ["Ni", "18h", 0.0902, 0.9098, 0.3685], ["B", "18h", 0.1428, 0.8572, 0.624]], "relaxed_in": "r²SCAN", "starting_structure": "a measured one from the Crystallography Open Database"}, "values": {"mean_charges_e": {"Eu": 1.47, "Ni": 0.02, "B": -0.28}, "mean_basin_volumes_Å3": {"Eu": 17.5, "Ni": 10.5, "B": 7.9}}, "ground_state": {"method": "r²SCAN", "program": "our DFT code", "energy_above_hull_meV_per_atom": 0, "magnetic_order": "antiferromagnetic", "kind_of_order_is_decided_in_this_method": false}, "notes_on_the_results": {"notes": ["The remaining notes are on the crystal's structure and ground state.", "Learned potentials relaxed some other structures of this formula and put them higher, and DFT didn't calculate them, so one may still be lower.", "The magnetic order is undecided, since the lowest states are too close to rank with confidence."]}, "run_times": {"this_property": ["Our DFT code, r²SCAN single point with Bader charges (38 atoms, 320 k-points, spin-polarised): 2.4 min on 16 vCPUs (AMD EPYC)."]}}